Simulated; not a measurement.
{"film": "amorphous GeSe₂", "guest": "Ti", "method": "Plane-wave PAW DFT in our DFT code, at Γ, in fixed periodic cells with one added atom of the guest. Many starts were proposed by a learned potential, and r²SCAN found every structure here, with a cutoff of 330 eV, coarse grids and a held total spin. Energies are single points at those structures, with a free spin and the program's search for lower electronic states, in r²SCAN, r²SCAN+rVV10 and PBEsol at 570 eV, and in HSE06 and DD-PBE0 at 510 eV. (The cutoffs are smooth, and the program's warnings quote their upper ends, 10% higher.) Another method may prefer another site, spin or path than r²SCAN's. DD-PBE0 is PBE0 with 1/ε∞ of exact exchange, here 0.18. A full shell with a wide gap was tested for a magnetic state only in r²SCAN. There is no spin–orbit coupling, and no thermal or zero-point term. A cell's highest filled and lowest empty Kohn–Sham levels are given where they lie at the guest, shifted for its images, which can put them outside the gap.", "cells": "The film is modelled by 6 periodic cells, with no surface, which were chosen from 10 for a low energy and a wide gap. First a learned NEP potential quenched them from the melt at a median rate of about 0.5 K/ps under 0.3 GPa, and the learned PET-MAD-S 1.6 annealed those. r²SCAN, in an earlier build of our DFT code, then aged each by keeping whichever of over 100 local disturbances lowered it, and r²SCAN+rVV10 relaxed it to zero stress. This record uses 3 of them. ", "check_against_measurements": "We found no measured energy of solution or charge level to check these against. In As₂Se₃, cells with Cu, Ag or Au are stablest at −1 at mid-gap, while tracers of all three drift as about +1 in the real glass. In HSE06, +1 lies under 0.1 eV higher (4% of the gap or less). The guest's Bader charge is nearly the same at both, so the glass holds the two further electrons. Ten ions' bonds in silica, two silicate glasses and As₂Se₃ were a mean of 3.7% from those in X-ray absorption, and mostly too long, which missed our mark of 3%. The measured ions have compensating charges nearby, which these lack, and six are in a glass of another composition.", "known_errors": "Cells scatter by a median 0.14 eV, and in 10 trials another seed's first search moved the stablest energy by a mean of 0.15 eV (each about 6% of a typical one), and at worst by 0.65 eV. In cells four times as large, 9 energies at charge +1 moved by a mean of 0.02 eV (about 1%), 16 at +2 by 0.10 eV (2%), and 10 at higher charges by 0.25 eV (5%), and at worst by 0.53 eV. About a tenth of charged sites have a potential that is centred away from the guest, and can be further off. VASP's r²SCAN, at the same structures, differed from 21 energies of solution by a mean of 0.04 eV (1.5%). A search twice as hard found a site over 0.1 eV lower for 16 of 81 charges, and ended that much higher for 3. Real films have rarer and deeper sites, and other defects, than a few small cells do, and their density may differ.", "film_alone": {"atoms_in_a_cell": {"Ge": 34, "Se": 68}, "density_g_per_cm3": 4.15, "r²SCAN_permittivity_at_Γ_as_a_median_of_three_cells": {"static": 7.86, "optical": 5.7}, "flaws_summed_over_these_cells": {"Ge with 2 bonds": 5, "Ge with 3 bonds": 3, "Se with 3 bonds": 4, "Se with 1 bonds": 1}}, "definitions": "An energy of solution is that of moving one atom from its own crystal (hcp Ti, relaxed in each semilocal method on a dense mesh), or from the vacuum, to the lowest site found in a cell. Any electrons go to or from the middle of that method's gap. A real contact sets another Fermi level, and each eV higher adds the charge × 1 eV, so a negative energy needn't mean that the metal dissolves. A charge is the whole cell's, and needn't be the guest's oxidation state. Its images are corrected by Kumagai and Oba's scheme. Charges from 0 to +4 were tried. A learned potential relaxed over 100 starts in a cell, in its voids and its bonds, and at each charge r²SCAN relaxed the lowest few and some others. The guest replaces no atom, so a slow reaction with the film could end lower. A charge has values only if r²SCAN leaves no loose electron, hole or spin in the film in at least half of the cells, though the film's own bonds may take up or give a pair of electrons. A level under 0 or over the gap lies in a band. Two of the film's atoms count as bonded up to 0.33 Å over their covalent radii's sum, unless both are Si, Ge, B or P and they share two or more N, O or C neighbours. A bond is listed as broken or made only if their distance also changes by over 0.5 Å, and a metal's contacts with metals, Si or Ge aren't listed.", "stablest_charge_at_mid-gap": {"r²SCAN": "0", "r²SCAN+rVV10": "0", "PBEsol": "0", "HSE06": "0", "DD-PBE0": "0"}, "its_mean_energy_of_solution_eV": {"from_its_crystal": {"r²SCAN": -2.97, "r²SCAN+rVV10": -3.01, "PBEsol": -2.62}, "from_the_free_atom": {"r²SCAN": -7.61, "r²SCAN+rVV10": -7.88, "PBEsol": -8.45, "HSE06": -6.93, "DD-PBE0": -7.22}}, "references'_moments_μB": {"the_free_atom": {"r²SCAN": 4.0, "r²SCAN+rVV10": 4.0, "PBEsol": 4.0, "HSE06": 2.0, "DD-PBE0": 2.0}}, "methods_agree_on": {"the_stablest_charge": true, "the_sign_from_its_crystal": true, "the_sign_from_the_free_atom": true}, "by_charge": {"0": {"mean_from_its_crystal_eV": {"r²SCAN": -2.97, "r²SCAN+rVV10": -3.01, "PBEsol": -2.62}, "mean_from_the_free_atom_eV": {"r²SCAN": -7.61, "r²SCAN+rVV10": -7.88, "PBEsol": -8.45, "HSE06": -6.93, "DD-PBE0": -7.22}, "r²SCAN_lowest_sites": {"cell 1": {"from_its_crystal_eV": -2.59, "film's_bonds_changed": {"broken": {"Ge–Se": 1, "Se–Se": 1}}, "neighbours_Å": "Se 2.29, Se 2.44, Se 2.45, Se 2.49", "guest's_Bader_charge_e": 1.64, "cell's_moment_μB": 0, "atoms_within_3.6_Å_of_the_guest_xyz": "Se -0.03 -2.23 0.52; Se 2.22 0.37 -0.96; Se -1.54 -0.07 -1.91; Se -1.95 0.87 1.28; Ge -2.08 -1.74 1.86; Se 1.84 0.54 2.83"}, "cell 2": {"from_its_crystal_eV": -3.11, "film's_bonds_changed": {"broken": {"Ge–Se": 7, "Se–Se": 1}, "made": {"Ge–Se": 7, "Ge–Ge": 1}}, "neighbours_Å": "Se 2.44, Se 2.48, Se 2.57, Se 2.65, Se 2.72, Se 2.87, Ge 3.27", "guest's_Bader_charge_e": 1.7, "cell's_moment_μB": 0, "lowest_empty_level": {"share_on_the_guest": 0.6}, "atoms_within_3.6_Å_of_the_guest_xyz": "Se 1.21 -0.92 -1.91; Se -0.85 2.21 -0.76; Se 2.17 0.92 1.03; Se -1.12 0.14 2.40; Se 0.44 -2.26 1.45; Se -2.68 -0.59 -0.83; Ge -1.87 0.93 -2.48; Ge 1.26 -0.48 2.98"}, "cell 3": {"from_its_crystal_eV": -3.2, "film's_bonds_changed": {"broken": {"Ge–Se": 3, "Se–Se": 1}, "made": {"Ge–Se": 2}}, "neighbours_Å": "Se 2.39, Se 2.50, Se 2.56, Se 2.58, Se 2.80, Se 2.93", "guest's_Bader_charge_e": 1.72, "cell's_moment_μB": 0, "lowest_empty_level": {"share_on_the_guest": 0.61}, "atoms_within_3.6_Å_of_the_guest_xyz": "Se -0.26 -0.15 2.37; Se 1.54 -1.94 -0.28; Se 1.64 1.85 0.68; Se -1.98 -1.54 -0.59; Se 0.58 0.75 -2.64; Se -1.75 2.28 -0.55; Ge -1.76 -1.86 1.69; Ge 1.91 -1.28 -2.46; Ge 1.82 2.49 -1.50"}}}, "+1": {"mean_from_its_crystal_eV": {"r²SCAN": -2.4, "r²SCAN+rVV10": -2.46, "PBEsol": -2.18}, "mean_from_the_free_atom_eV": {"r²SCAN": -7.05, "r²SCAN+rVV10": -7.33, "PBEsol": -8.01, "HSE06": -6.61, "DD-PBE0": -6.8}, "r²SCAN_lowest_sites": {"cell 1": {"from_its_crystal_eV": -2.16, "charge_correction_in_that_eV": 0.19, "film's_bonds_changed": {"broken": {"Ge–Se": 2}, "made": {"Ge–Se": 1}}, "neighbours_Å": "Se 2.52, Se 2.56, Se 2.58, Se 2.61, Se 2.71, Se 2.82, Ge 3.22", "guest's_Bader_charge_e": 1.6, "cell's_moment_μB": 1.0, "guest's_Hirshfeld_moment_μB": 0.79, "highest_filled_level": {"share_on_the_guest": 0.59}, "lowest_empty_level": {"share_on_the_guest": 0.58}, "atoms_within_3.6_Å_of_the_guest_xyz": "Se 1.62 -1.72 -0.88; Se -1.49 1.78 1.08; Se -2.05 -0.70 -1.40; Se 0.81 1.86 -1.64; Se -0.51 -1.75 2.00; Se 2.20 0.94 1.49; Ge -0.70 0.47 -3.11; Ge 0.50 -3.32 0.42; Ge 1.44 -0.77 3.03; Ge -0.42 3.41 -0.25"}, "cell 2": {"from_its_crystal_eV": -2.33, "charge_correction_in_that_eV": 0.17, "film's_bonds_changed": {"broken": {"Ge–Se": 8, "Se–Se": 1}, "made": {"Ge–Se": 7, "Ge–Ge": 1}}, "neighbours_Å": "Se 2.44, Se 2.47, Se 2.57, Se 2.65, Se 2.74, Se 2.87, Ge 3.29", "guest's_Bader_charge_e": 1.71, "cell's_moment_μB": 1.0, "atoms_within_3.6_Å_of_the_guest_xyz": "Se 1.21 -0.90 -1.92; Se -0.85 2.20 -0.76; Se 2.17 0.89 1.05; Se -1.12 0.11 2.39; Se 0.43 -2.28 1.45; Se -2.67 -0.60 -0.85; Ge -1.86 0.93 -2.49; Ge 1.25 -0.50 3.00"}, "cell 3": {"from_its_crystal_eV": -2.71, "charge_correction_in_that_eV": 0.15, "film's_bonds_changed": {"broken": {"Ge–Se": 1, "Se–Se": 1}, "made": {"Ge–Se": 1}}, "neighbours_Å": "Se 2.50, Se 2.52, Se 2.53, Se 2.71, Se 2.77, Se 2.97", "guest's_Bader_charge_e": 1.6, "cell's_moment_μB": 1.0, "guest's_Hirshfeld_moment_μB": 0.82, "highest_filled_level": {"share_on_the_guest": 0.63}, "atoms_within_3.6_Å_of_the_guest_xyz": "Se -2.16 -0.24 -1.23; Se -1.34 0.96 1.91; Se 1.06 1.99 -1.14; Se 1.18 -1.64 -1.80; Se 1.84 0.29 2.06; Se -0.59 -2.59 1.34; Ge 2.84 1.54 0.24; Ge -1.12 -1.79 -2.59"}}}, "+2": {"mean_from_its_crystal_eV": {"r²SCAN": -1.63, "r²SCAN+rVV10": -1.72, "PBEsol": -1.8}, "mean_from_the_free_atom_eV": {"r²SCAN": -6.28, "r²SCAN+rVV10": -6.59, "PBEsol": -7.62, "HSE06": -5.71, "DD-PBE0": -6.02}, "r²SCAN_lowest_sites": {"cell 1": {"from_its_crystal_eV": -1.51, "charge_correction_in_that_eV": 0.64, "film's_bonds_changed": {"broken": {"Ge–Se": 2}}, "neighbours_Å": "Se 2.39, Se 2.45, Se 2.61, Se 2.67, Se 2.69, Ge 2.85", "guest's_Bader_charge_e": 1.66, "cell's_moment_μB": 0, "lowest_empty_level": {"share_on_the_guest": 0.5}, "atoms_within_3.6_Å_of_the_guest_xyz": "Se 0.64 1.59 1.67; Se -2.30 0.38 -0.77; Se 0.99 1.44 -1.94; Se 2.31 -1.32 0.11; Se -0.90 -1.03 2.31; Ge -0.64 -2.57 -1.05; Ge 3.06 0.43 -1.37; Ge 1.21 3.22 -0.10"}, "cell 2": {"from_its_crystal_eV": -1.15, "charge_correction_in_that_eV": 0.62, "film's_bonds_changed": {"broken": {"Ge–Se": 1}}, "neighbours_Å": "Se 2.43, Se 2.54, Se 2.63, Se 2.64, Se 2.67, Se 2.91", "guest's_Bader_charge_e": 1.68, "cell's_moment_μB": 0, "lowest_empty_level": {"share_on_the_guest": 0.53}, "atoms_within_3.6_Å_of_the_guest_xyz": "Se 1.80 -1.62 -0.18; Se -1.91 -1.59 -0.53; Se 0.55 0.49 -2.53; Se 0.15 -0.80 2.52; Se 0.59 2.43 0.94; Se -1.92 1.77 -1.28; Ge -1.84 -0.27 -2.74; Ge 1.74 -1.59 -2.51; Ge -0.66 1.60 3.01"}, "cell 3": {"from_its_crystal_eV": -2.24, "charge_correction_in_that_eV": 0.63, "film's_bonds_changed": {"broken": {"Ge–Se": 1, "Se–Se": 1}, "made": {"Ge–Se": 1}}, "neighbours_Å": "Se 2.43, Se 2.45, Se 2.45, Se 2.71, Se 2.80, Se 2.93", "guest's_Bader_charge_e": 1.71, "cell's_moment_μB": 0, "lowest_empty_level": {"share_on_the_guest": 0.57}, "atoms_within_3.6_Å_of_the_guest_xyz": "Se -1.39 0.88 1.79; Se -2.06 -0.28 -1.29; Se 1.00 1.92 -1.15; Se 1.34 -1.65 -1.69; Se 1.88 0.36 2.04; Se -0.48 -2.54 1.38; Ge -0.92 -1.83 -2.59; Ge 2.87 1.63 0.24"}}}, "+4": {"mean_from_its_crystal_eV": {"r²SCAN": 1.27, "r²SCAN+rVV10": 1.2, "PBEsol": 0.77}, "mean_from_the_free_atom_eV": {"r²SCAN": -3.37, "r²SCAN+rVV10": -3.68, "PBEsol": -5.05, "HSE06": -2.84, "DD-PBE0": -3.2}, "r²SCAN_lowest_sites": {"cell 1": {"from_its_crystal_eV": 1.33, "charge_correction_in_that_eV": 2.49, "film's_bonds_changed": {"broken": {"Ge–Se": 1}, "made": {"Ge–Se": 1}}, "neighbours_Å": "Se 2.42, Se 2.44, Se 2.60, Se 2.65, Se 2.70, Ge 2.92", "guest's_Bader_charge_e": 1.68, "cell's_moment_μB": 0, "lowest_empty_level": {"share_on_the_guest": 0.47}, "atoms_within_3.6_Å_of_the_guest_xyz": "Se -2.24 0.38 -0.84; Se 0.48 1.57 1.80; Se 1.07 1.57 -1.78; Se 2.28 -1.36 0.05; Se -0.78 -1.20 2.29; Ge -0.63 -2.65 -1.08; Ge 3.11 0.40 -1.38; Ge 1.76 -0.65 2.99; Ge 1.49 3.21 0.15"}, "cell 2": {"from_its_crystal_eV": 1.44, "charge_correction_in_that_eV": 1.78, "film's_bonds_changed": {"broken": {"Ge–Se": 2}, "made": {"Ge–Se": 2, "Se–Se": 1}}, "neighbours_Å": "Se 2.37, Se 2.37, Se 2.60, Se 2.61, Se 2.66, Ge 2.90", "guest's_Bader_charge_e": 1.68, "cell's_moment_μB": 0, "lowest_empty_level": {"share_on_the_guest": 0.34}, "atoms_within_3.6_Å_of_the_guest_xyz": "Se -1.71 -1.35 0.93; Se -1.11 1.37 -1.59; Se -0.25 1.58 2.04; Se 2.50 0.75 0.11; Se 1.15 -1.68 -1.71; Ge -2.86 0.32 -0.36; Ge 1.34 2.80 0.85; Ge 2.35 0.41 -2.41"}, "cell 3": {"from_its_crystal_eV": 1.05, "charge_correction_in_that_eV": 2.29, "film's_bonds_changed": {"broken": {"Ge–Se": 1}, "made": {"Ge–Se": 1, "Se–Se": 1}}, "neighbours_Å": "Se 2.37, Se 2.65, Se 2.67, Se 2.67, Se 2.73, Se 2.85, Ge 2.95, Se 3.04", "guest's_Bader_charge_e": 1.67, "cell's_moment_μB": 0, "lowest_empty_level": {"share_on_the_guest": 0.45}, "atoms_within_3.6_Å_of_the_guest_xyz": "Se 0.40 2.10 -1.03; Se 0.85 0.72 2.41; Se 0.48 -1.91 -1.80; Se -2.41 0.48 1.05; Se -2.40 0.15 -1.29; Se 2.83 -0.32 -0.09; Ge 2.13 1.94 0.62; Se -1.04 -2.39 1.55"}}}}, "charges_with_no_value": {"+3": "In r²SCAN a hole lies in the film, or in a new bond between its anions, in most or all of the cells."}, "doubts": ["Some of these results are doubtful; see the notes after them."], "notes_on_the_results": {"doubts": ["No lower charge than the stablest was tried.", "At charge 0 in cell 1, the guest binds to or undoes a flaw of the cell's own (Ge with 2 bonds), which may hold some of the charge, and may be rarer in a real film.", "At charge 0 in cell 1, the film ends 0.15 eV lower in r²SCAN once the guest is taken out again, and that gain isn't counted.", "At charge 0 in cell 2, the guest binds to or undoes a flaw of the cell's own (Ge with 2 bonds, Ge with 3 bonds, Se with 3 bonds), which may hold some of the charge, and may be rarer in a real film.", "At charge 0 in cell 3, the guest binds to or undoes a flaw of the cell's own (Se with 1 bonds, Se with 3 bonds), which may hold some of the charge, and may be rarer in a real film.", "At charge +1 in cell 1, the guest binds to or undoes a flaw of the cell's own (Ge with 2 bonds), which may hold some of the charge, and may be rarer in a real film.", "At charge +1 in cell 2, in r²SCAN, r²SCAN+rVV10, PBEsol, HSE06 and DD-PBE0, a hole lies in the film, or in a new bond between its anions.", "At charge +1 in cell 2, the guest binds to or undoes a flaw of the cell's own (Ge with 2 bonds, Ge with 3 bonds, Se with 3 bonds), which may hold some of the charge, and may be rarer in a real film.", "At charge +1 in cell 3, the guest binds to or undoes a flaw of the cell's own (Se with 1 bonds, Se with 3 bonds), which may hold some of the charge, and may be rarer in a real film.", "At charge +2 in cell 1, the guest binds to or undoes a flaw of the cell's own (Ge with 2 bonds, Ge with 3 bonds), which may hold some of the charge, and may be rarer in a real film.", "At charge +2 in cell 3, the guest binds to or undoes a flaw of the cell's own (Se with 1 bonds, Se with 3 bonds), which may hold some of the charge, and may be rarer in a real film.", "At charge +4 in cell 1, the guest binds to or undoes a flaw of the cell's own (Ge with 2 bonds, Ge with 3 bonds, Se with 3 bonds), which may hold some of the charge, and may be rarer in a real film.", "At charge +4 in cell 2, the guest binds to or undoes a flaw of the cell's own (Ge with 3 bonds), which may hold some of the charge, and may be rarer in a real film.", "At charge +4 in cell 3, the guest binds to or undoes a flaw of the cell's own (Se with 1 bonds, Se with 3 bonds), which may hold some of the charge, and may be rarer in a real film."]}, "run_times": ["the guest's starting places, by geometry alone, 3 runs: 7 s each on 4 vCPUs (AMD EPYC 9755).", "relaxations with a learned potential, and not DFT, 30 runs (103 atoms): 4 to 42 s each on one shared H100.", "relaxations at each charge, in r²SCAN at the searches' cutoff, in our DFT code, 3 runs (103 atoms): 274 to 317 s each on one H100.", "single points in r²SCAN, then r²SCAN+rVV10, then PBEsol, with the search for lower states, in our DFT code, 15 runs (102 to 103 atoms): 239 to 1,725 s each on 8 vCPUs (AMD EPYC, AMD EPYC 9755).", "single points in HSE06, then DD-PBE0, with the search for lower states, in our DFT code, 3 runs (102 atoms): 45 to 49 s each on one H200.", "relaxations of the film with the guest taken out, in r²SCAN at the searches' cutoff, in our DFT code, 3 runs (102 atoms): 1,061 to 1,480 s each on 4 vCPUs (AMD EPYC, AMD EPYC 9755).", "single points in r²SCAN, with the search for lower states, in our DFT code, 3 runs (102 atoms): 607 to 860 s each on 8 vCPUs (AMD EPYC 9755).", "single points in HSE06, then DD-PBE0, with the search for lower states, in our DFT code, 12 runs (103 atoms): 54 to 106 s each on one H100.", "relaxations at each charge, in r²SCAN at the searches' cutoff, in our DFT code, 3 runs (103 atoms): 2,423 to 5,150 s each on 4 vCPUs (AMD EPYC 9755).", "the free atom in r²SCAN, in our DFT code (1 atoms): 245 s on 8 vCPUs (AMD EPYC).", "the free atom in r²SCAN+rVV10, in our DFT code (1 atoms): 95 s on 8 vCPUs (AMD EPYC).", "the free atom in PBEsol, in our DFT code (1 atoms): 60 s on 8 vCPUs (AMD EPYC).", "the free atom in HSE06, in our DFT code (1 atoms): 80 s on 8 vCPUs (AMD EPYC).", "the free atom in DD-PBE0, in our DFT code (1 atoms): 123 s on 8 vCPUs (AMD EPYC 9755).", "the guest's own crystal, relaxed in r²SCAN, in our DFT code (2 atoms): 14 s on 8 vCPUs (AMD EPYC).", "the guest's own crystal, relaxed in r²SCAN+rVV10, in our DFT code (2 atoms): 18 s on 8 vCPUs (AMD EPYC).", "the guest's own crystal, relaxed in PBEsol, in our DFT code (2 atoms): 10 s on 8 vCPUs (AMD EPYC)."]}